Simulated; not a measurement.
{"formula": "Ti5Nb5Ge6", "space_group": "Amm2", "property": "plasma frequency and Fermi velocity", "method": {"name": "r²SCAN", "program": "The DFT code and BoltzTraP2 26.3.1", "known_error": "In our tests on 28 metals, its plasma frequencies missed the measured ones by 13% in the median and were mostly too high, most of all in the magnets Fe and FeSn, at 1.7 and 2.6 times the measured."}, "notes": ["BoltzTraP2 interpolated the bands from 150 irreducible k-points. The sums over the Fermi surface are at 300 K, without spin–orbit coupling. The plasma frequency is Drude's, unscreened. All electrons are taken to have one mean free path λ, which isn't calculated. Correlations that make electrons heavier are left out."], "caution": "The crystal's structure or ground state is in some doubt; see the notes after the results.", "values": {"plasma_frequency_eV": 2.33, "rms_fermi_velocity_1e5_m_per_s": 2.27, "resistivity_times_mean_free_path_1e-16_ohm_m2": 22.1, "lowest_plasma_frequency_eV": 1.64, "highest_plasma_frequency_eV": 3.29, "resistivity_times_mean_free_path_along_best_axis_1e-16_ohm_m2": 11.9, "resistivity_times_mean_free_path_along_worst_axis_1e-16_ohm_m2": 40.8}, "structure": {"cell": {"a": 5.177, "b": 13.416, "c": 7.492}, "sites": [["Ti", "2a", 0, 0, 0], ["Ti", "8f", 0.2482, 0.1661, 0.2741], ["Nb", "2b", 0.5, 0, 0.5701], ["Nb", "4d", 0, 0.1277, 0.6409], ["Nb", "4e", 0.5, 0.1217, 0.8933], ["Ge", "2a", 0, 0, 0.371], ["Ge", "2b", 0.5, 0, 0.1743], ["Ge", "4d", 0, 0.1944, 0.9692], ["Ge", "4e", 0.5, 0.201, 0.5727]], "relaxed_in": "r²SCAN", "starting_structure": "a calculated one from the Alexandria database"}, "ground_state": {"method": "r²SCAN", "program": "dft", "energy_above_hull_meV_per_atom": 46, "magnetic_order": "none"}, "notes_on_the_results": {"notes": ["The plasma frequency is 3.29 eV along a, 1.67 along b and 1.64 along c, with a root mean square of 2.33. On their own k-mesh, these sums have 0.66 states per eV and atom at the Fermi level.", "The resistivity times λ is 11.9 × 10⁻¹⁶ Ω m² along a, 36.8 along b and 40.8 along c, with a harmonic mean of 22.1.", "The remaining notes are on the crystal's structure and ground state.", "Learned potentials relaxed some other structures of this formula and put them higher, and DFT didn't calculate them, so one may still be lower."]}, "run_times": {"this_property": ["r²SCAN single point with band energies, 3 runs (16 atoms, 192 k-points): from 13 s (bands at 56 k-points) to 92 s (bands at 320 k-points) on 16 vCPUs, summing to 2.1 min.", "BoltzTraP2, band interpolation and Boltzmann transport, 2 runs (16 atoms, 8 bands): 5 s (56 irreducible k-points) and 6 s (150 irreducible k-points) on 4 vCPUs (Intel Xeon).", "Together these used 34 vCPU-minutes."]}}